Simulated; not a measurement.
{"formula": "GaAl3Sb4", "space_group": "P-43m", "property": "Bader charges", "method": {"name": "r²SCAN+rVV10, with Bader's analysis of the density", "program": "our DFT code", "known_error": "In our tests on over 100 crystals, our DFT code's and VASP's mean charges of an element differed by 0.01 e in the median, and by about 0.3 e at most, in perchlorates, where our DFT code's match a calculation with all the electrons."}, "notes": ["A Bader charge is not an oxidation state: in a salt it's usually smaller, and in an alloy it also counts how the atoms share the space.", "Our own script averages the atoms' charges, and gives any maximum of the density on a bond between two like atoms of a non-metal or metalloid to those atoms.", "The values leave out spin–orbit coupling.", "The remaining notes are on the crystal's structure and ground state.", "Without spin–orbit coupling, a narrow gap in r²SCAN+rVV10 of a compound of Sb, Te, Hg or Tl can be too wide as well as too narrow.", "With spin–orbit coupling a gap in r²SCAN+rVV10 is usually too narrow, so it needn't be nearer the real one than the gap without."], "values": {"mean_charges_e": {"Ga": 0.4, "Al": 1.81, "Sb": -1.46}, "mean_basin_volumes_Å3": {"Ga": 20.5, "Al": 10.1, "Sb": 45.3}}, "structure": {"cell": {"a": 6.146}, "sites": [["Ga", "1a", 0, 0, 0], ["Al", "3c", 0, 0.5, 0.5], ["Sb", "4e", 0.2494, 0.2494, 0.2494]], "relaxed_in": "r²SCAN+rVV10", "starting_structure": "an ordered model of a disordered alloy, made by putting other elements into a structure from the Materials Project or the Crystallography Open Database and relaxing it with the learned potential PET-OMat"}, "ground_state": {"method": "r²SCAN+rVV10", "program": "our DFT code", "energy_above_hull_meV_per_atom": 2, "magnetic_order": "none"}, "run_times": {"this_property": ["Our DFT code, r²SCAN+rVV10 single point with Bader charges (8 atoms, 256 k-points): 18 s on 4 vCPUs (AMD EPYC)."]}}